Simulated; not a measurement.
{"formula": "La2Pd2Sn", "space_group": "Immm", "property": "Mössbauer parameters", "of": {"nucleus": "119Sn"}, "method": {"name": "r²SCAN", "program": "dft", "known_error": "In our tests its isomer shifts missed 27 measured ones by 0.12 mm/s on average, and its splittings were typically a quarter off, and too large for tin(II)."}, "notes": ["The parameters are for atoms at rest. Velocities are for the γ ray of 23.87 keV. The splitting has the sign of eQVzz, for the excited level's tabulated quadrupole moment Q of −132 mb (Stone, IAEA, INDC(NDS)-0833, 2021).", "The isomer shift is against CaSnO₃ or SnO₂, from the density at the nucleus by a straight line that is fitted to the measured shifts of 27 sites. How well it ranks similar crystals hasn't been tested.", "Spin–orbit coupling is left out, which can move the gradients at and beside Sn. In our tests it moved some heavy elements' by next to nothing, and Bi's in Bi₂Se₃ by over half."], "values": {"sites": {"Sn": {"isomer_shift_mm_per_s": 1.7, "quadrupole_splitting_mm_per_s": 0.64, "Vzz_1e21_V_per_m2": -7.04, "asymmetry": 0.76, "Vzz_axis": "along c"}}}, "structure": {"cell": {"a": 4.738, "b": 6.019, "c": 8.574}, "sites": [["La", "4i", 0, 0, 0.2959], ["Pd", "4g", 0, 0.2728, 0], ["Sn", "2b", 0, 0.5, 0.5]], "relaxed_in": "r²SCAN", "starting_structure": "a calculated one from the Alexandria database"}, "ground_state": {"method": "r²SCAN", "program": "dft", "energy_above_hull_meV_per_atom": 0, "magnetic_order": "none"}, "notes_on_the_results": {"notes": ["By Löwdin's projections, Sn's valence shell holds 1.36 s and 3.09 p electrons, of which the p orbital along the axis of Vzz holds 1.10 electrons, and the two across it 1.00 each on average. These counts move charge from anions to cations, so they compare only between sites with like neighbours, and to about 0.03 electron. In our tests an imbalance of under 0.2 electron followed the gradient poorly. In a few test crystals an s electron was worth about +3.6 mm/s of shift, and a p electron −0.4."]}, "run_times": {"this_property": ["r²SCAN single point with electric field gradients (5 atoms, 3,200 k-points): 11 s on 16 vCPUs (AMD EPYC).", "r²SCAN single point with electric field gradients (5 atoms, 1,600 k-points): 25 s on 4 vCPUs (AMD EPYC).", "r²SCAN single point (5 atoms, 768 k-points): 20 s on 4 vCPUs (AMD EPYC).", "Together these used 5.9 vCPU-minutes."]}}